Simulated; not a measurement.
{"formula": "SrGa5", "space_group": "I4/mmm", "property": "electric field gradients and quadrupole couplings", "method": {"name": "r²SCAN", "program": "dft", "known_error": "In our tests on 74 crystals, 83 quadrupole couplings of various elements lay typically 10% from the measured ones, and within 25% four times in five, though small ones can be far off."}, "notes": ["The gradients are for atoms at rest. Vzz is the tensor's principal value of largest size. A coupling is the size of eQVzz/h, for the isotope's tabulated quadrupole moment Q (Stone, IAEA, INDC(NDS)-0833, 2021). A site's number counts its element's sites in the structure's order."], "caution": "Some of these results are doubtful; see the notes after them.", "structure": {"cell": {"a": 4.398, "c": 26.071}, "sites": [["Sr", "4e", 0, 0, 0.1497], ["Ga", "4d", 0, 0.5, 0.25], ["Ga", "4e", 0, 0, 0.3042], ["Ga", "4e", 0, 0, 0.4014], ["Ga", "8g", 0, 0.5, 0.047]], "relaxed_in": "r²SCAN", "starting_structure": "a guess, made by putting other elements into another crystal's structure, and relaxing or resizing it with learned potentials"}, "values": {"sites": {"Sr": {"Vzz_1e21_V_per_m2": 0.34, "asymmetry": 0.0, "isotope": "87Sr", "quadrupole_coupling_size_MHz": 2.53, "highest_NQR_line_MHz": 0.422}, "Ga1": {"Vzz_1e21_V_per_m2": -6.41, "asymmetry": 0.0, "Vzz_axis": "along c", "isotope": "69Ga", "quadrupole_coupling_size_MHz": 26.5, "highest_NQR_line_MHz": 13.2}, "Ga2": {"Vzz_1e21_V_per_m2": -1.07, "asymmetry": 0.0, "Vzz_axis": "along c (towards a neighbouring Ga)", "isotope": "69Ga", "quadrupole_coupling_size_MHz": 4.43, "highest_NQR_line_MHz": 2.22}, "Ga3": {"Vzz_1e21_V_per_m2": -0.97, "asymmetry": 0.0, "Vzz_axis": "along c (towards a neighbouring Ga)", "isotope": "69Ga", "quadrupole_coupling_size_MHz": 4.0, "highest_NQR_line_MHz": 2.0}, "Ga4": {"Vzz_1e21_V_per_m2": -9.17, "asymmetry": 0.68, "Vzz_axis": "along c (towards a neighbouring Ga)", "isotope": "69Ga", "quadrupole_coupling_size_MHz": 37.9, "highest_NQR_line_MHz": 20.4}}}, "ground_state": {"method": "r²SCAN", "program": "dft", "energy_above_hull_meV_per_atom": 24, "magnetic_order": "none"}, "notes_on_the_results": {"notes": ["At Ga2, a coarser mesh of k-points changes the gradient by 8%.", "By Löwdin's projections, Ga1's p orbital along the axis of Vzz holds 0.78 electrons, and the two across it 0.61 each on average; Ga2's p orbital along the axis of Vzz holds 0.74 electrons, and the two across it 0.74 each on average; Ga4's p orbital along the axis of Vzz holds 0.77 electrons, and the two across it 0.58 each on average. These counts move charge from anions to cations, so they compare only between sites with like neighbours, and to about 0.03 electron. In our tests an imbalance of under 0.2 electron followed the gradient poorly.", "At Sr, a coarser mesh of k-points may change the gradient by up to a quarter, or by 0.04 × 10²¹ V/m² where it is small."]}, "run_times": {"this_property": ["r²SCAN single point with electric field gradients (12 atoms, 800 k-points): 12 s on 16 vCPUs (AMD EPYC).", "r²SCAN single point with electric field gradients (12 atoms, 400 k-points): 24 s on 4 vCPUs (AMD EPYC).", "r²SCAN single point (12 atoms, 400 k-points): 33 s on 4 vCPUs (AMD EPYC).", "Together these used 7.0 vCPU-minutes."]}}